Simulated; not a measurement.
{"material": "amorphous Al₅₆Mg₃₃Ti₁₁ oxide", "family": "amorphous high-κ oxides", "design": {"base": "Al", "second": "Ti", "second_percent": 11, "third": "Mg", "third_percent": 33, "fourth": null, "fourth_percent": 0, "nitrogen": 0}, "nominal_atomic_percent": {"Al": 23.43, "Mg": 13.81, "O": 58.16, "Ti": 4.6}, "method": "One cell of this glass, which learned potentials quenched from the melt and DFT then relaxed. One cell's values scatter about the glass's. Springs kept the hot anions from pairing. So fast a quench leaves more disorder than a real glass has, and the composition may really crystallise or unmix. VASP then calculated the cells in r²SCAN+rVV10 at one k-point, without spin. A cell counts as relaxed if no force is over 0.15 eV/Å. A learned potential proposes how the ions follow a strain or a field, and directions in which it slides are pinned. That can leave one cell's modulus a fifth too high. The moduli are Voigt's averages, an upper bound. Neighbours are counted within 1.32 times the cation's usual distance to its three nearest anions, and their means are over the cations. The mean bond length averages each kind of bond's median. The formation energy is from the elements' crystals and molecules, whose runs had their own cutoff and k-meshes, with no correction. The electrons' responses are plain r²SCAN's. The spectrum is of independent electrons on a finer mesh, with the empty bands raised by HSE06's shift. Tauc's line is fitted where α is 30,000 to 200,000 per cm, and no gap is given where it ends well below the cells' lowest transitions. The index is at 633 nm, from ε∞ in a finite field, with that spectrum's dispersion.", "check_against_measurements": {"summary": "Against measurements on dense films and bulk glasses of oxides and oxynitrides, this method's mean error, and its root-mean-square error in a change, were: density 1% low and 5% (45 cases); Young's modulus 18% low and 21% (29 cases); index 1% high and 3% (34 cases); dielectric constant κ 3% low and 37% (76 cases); Tauc gap 13% low and 23% (31 cases, and 1 with no value). Over amorphous materials of all sorts, they were 1% high and 2% for 50 bond lengths, and 1% high and 13% for 53 coordination numbers. No formation energy or thermal conductivity was compared.", "properties": {"density": {"bar": "met", "least_change_taken_as_resolved": "12%"}, "Young's modulus": {"bar": "missed, with an error in a change of 21% (23% among films), against a bar of 11% and 64% for predicting no change", "least_change_taken_as_resolved": "26%"}, "refractive index": {"bar": "missed, with an error in a change of 4.1% among films, against a bar of 3.5% and 19% for predicting no change", "least_change_taken_as_resolved": "7%"}, "dielectric constant κ": {"bar": "missed, with an error in a change of 37% (45% among films), against a bar of 15% and 90% for predicting no change", "least_change_taken_as_resolved": "57%"}, "Tauc gap": {"bar": "missed, with an error in a change of 23%, against a bar of 9% and 39% for predicting no change", "least_change_taken_as_resolved": "26%"}, "mean bond length": {"bar": "missed, with an error in a change of 2.7% among films, against a bar of 2% and 22% for predicting no change", "least_change_taken_as_resolved": "4%"}, "mean coordination number": {"bar": "missed, with an error in a change of 13% (15% among films), against a bar of 10% and 69% for predicting no change", "least_change_taken_as_resolved": "17%"}}}, "atoms_in_the_cell": {"Al": 24, "Mg": 14, "O": 60, "Ti": 5}, "density_g_per_cm3": 3.253, "youngs_modulus_gpa": 152.397, "mean_coordination": 4.837, "mean_bond_length_angstrom": 1.907, "formation_energy_ev_per_atom": -3.174, "static_dielectric_constant": 10.831, "refractive_index": 1.779, "tauc_gap_ev": 4.534, "bulk_modulus_gpa": 108.054, "shear_modulus_gpa": 60.239, "electronic_dielectric_constant": 3.086, "hse06_gap_between_levels_at_gamma_ev": 4.706, "failures": [], "structure_from_the_learned_potential": {"cubic_cell_side_angstrom": 10.36, "positions_angstrom": {"Al": [[3.619, 3.784, 0.033], [0.709, 2.25, 5.777], [7.163, 7.85, 1.622], [4.05, 8.712, 6.535], [6.896, 1.78, 1.57], [0.508, 6.908, 2.455], [0.692, 5.141, 0.415], [8.062, 2.914, 6.513], [1.12, 9.808, 6.359], [6.191, 1.847, 4.377], [0.744, 3.403, 8.692], [1.195, 0.968, 3.209], [6.002, 0.416, 7.142], [3.051, 8.669, 9.139], [0.953, 7.38, 7.397], [6.473, 5.547, 10.002], [1.823, 4.927, 5.933], [10.064, 8.62, 4.314], [9.253, 0.087, 1.181], [1.588, 0.721, 0.008], [5.074, 6.975, 3.812], [3.161, 4.801, 2.882], [2.661, 9.01, 3.804], [4.717, 0.785, 10.112]], "Mg": [[3.085, 1.645, 7.875], [9.718, 8.212, 10.054], [8.786, 0.682, 8.736], [6.209, 6.479, 6.536], [4.145, 7.324, 1.235], [5.667, 3.336, 8.203], [8.642, 5.66, 8.184], [3.713, 1.141, 5.36], [8.94, 0.78, 4.28], [6.671, 8.954, 4.856], [0.036, 3.956, 3.166], [6.836, 4.924, 2.669], [3.605, 6.03, 8.594], [3.716, 1.721, 2.424]], "O": [[4.639, 2.545, 4.002], [7.228, 6.151, 1.106], [2.612, 8.857, 5.558], [9.894, 0.801, 2.581], [1.656, 1.948, 9.151], [5.817, 0.035, 9.012], [5.289, 1.105, 1.346], [9.503, 7.054, 3.59], [4.304, 2.649, 6.664], [8.173, 9.082, 9.037], [4.21, 0.049, 7.061], [3.858, 8.082, 3.032], [4.346, 2.409, 9.449], [8.514, 4.569, 3.689], [9.822, 10.098, 7.265], [5.824, 8.245, 0.407], [1.225, 3.559, 6.931], [5.006, 5.018, 7.121], [0.115, 10.108, 10.292], [3.181, 10.234, 9.941], [1.109, 2.56, 4.069], [5.103, 7.792, 5.47], [0.422, 5.199, 4.949], [0.141, 6.788, 0.761], [2.084, 4.465, 9.766], [2.137, 6.132, 7.179], [5.897, 0.416, 5.289], [9.5, 2.473, 8.871], [1.507, 5.384, 2.366], [1.762, 8.858, 7.96], [6.83, 6.706, 8.632], [0.214, 8.082, 5.963], [7.112, 3.474, 1.271], [6.523, 7.839, 3.221], [7.11, 1.797, 7.598], [9.331, 2.041, 5.721], [4.785, 5.052, 9.911], [8.605, 4.568, 6.601], [9.776, 7.307, 8.227], [7.37, 4.25, 9.177], [1.148, 8.408, 3.097], [1.87, 1.081, 6.42], [6.822, 9.138, 7.023], [8.059, 7.0, 6.056], [8.16, 1.287, 0.396], [10.027, 4.776, 9.303], [1.944, 1.236, 1.597], [10.011, 3.824, 1.195], [3.152, 4.726, 4.73], [6.668, 3.15, 5.428], [4.397, 7.981, 8.131], [5.865, 5.479, 4.596], [4.572, 5.792, 2.472], [3.429, 3.52, 1.722], [7.347, 1.382, 3.2], [2.896, 7.282, 10.131], [8.547, 8.862, 1.347], [0.512, 10.272, 4.651], [2.922, 0.388, 3.694], [8.539, 9.341, 4.947]], "Ti": [[9.002, 5.662, 4.997], [8.742, 8.646, 6.961], [8.687, 3.366, 10.311], [4.899, 4.059, 5.497], [6.429, 8.568, 9.022]]}}, "structure_relaxed_by_dft": {"cubic_cell_side_angstrom": 10.374, "positions_angstrom": {"Al": [[3.615, 3.784, 0.031], [0.701, 2.242, 5.795], [7.179, 7.851, 1.623], [4.072, 8.739, 6.539], [6.906, 1.77, 1.572], [0.508, 6.927, 2.453], [0.692, 5.146, 0.417], [8.058, 2.927, 6.518], [1.129, 9.815, 6.37], [6.196, 1.843, 4.382], [0.741, 3.401, 8.71], [1.191, 0.968, 3.215], [6.015, 0.424, 7.165], [3.055, 8.674, 9.151], [0.961, 7.38, 7.402], [6.476, 5.554, 10.005], [1.826, 4.92, 5.944], [10.084, 8.636, 4.324], [9.262, 0.074, 1.187], [1.591, 0.719, 0.008], [5.083, 6.992, 3.819], [3.16, 4.82, 2.882], [2.669, 9.032, 3.817], [4.721, 0.782, 10.121]], "Mg": [[3.084, 1.649, 7.888], [9.738, 8.216, 10.051], [8.839, 0.663, 8.778], [6.24, 6.472, 6.525], [4.149, 7.371, 1.252], [5.659, 3.359, 8.223], [8.658, 5.66, 8.208], [3.71, 1.16, 5.372], [8.957, 0.784, 4.289], [6.685, 8.976, 4.855], [0.033, 3.958, 3.174], [6.851, 4.926, 2.668], [3.638, 6.04, 8.582], [3.714, 1.727, 2.428]], "O": [[4.644, 2.544, 4.008], [7.232, 6.153, 1.099], [2.627, 8.88, 5.572], [9.906, 0.782, 2.587], [1.653, 1.943, 9.164], [5.836, 0.039, 9.027], [5.291, 1.106, 1.344], [9.525, 7.071, 3.6], [4.264, 2.686, 6.665], [8.192, 9.08, 9.042], [4.222, 0.065, 7.072], [3.88, 8.117, 3.051], [4.336, 2.403, 9.46], [8.529, 4.579, 3.695], [9.84, 10.098, 7.273], [5.844, 8.261, 0.407], [1.214, 3.557, 6.943], [5.037, 5.028, 7.121], [0.103, 10.134, 10.296], [3.185, 10.241, 9.954], [1.1, 2.557, 4.087], [5.127, 7.809, 5.481], [0.413, 5.198, 4.972], [0.138, 6.797, 0.757], [2.076, 4.455, 9.782], [2.146, 6.129, 7.185], [5.91, 0.423, 5.309], [9.511, 2.47, 8.896], [1.502, 5.397, 2.373], [1.767, 8.858, 7.971], [6.839, 6.718, 8.64], [0.222, 8.094, 5.971], [7.142, 3.466, 1.282], [6.539, 7.846, 3.223], [7.096, 1.826, 7.608], [9.333, 2.05, 5.739], [4.796, 5.029, 9.894], [8.581, 4.592, 6.606], [9.795, 7.303, 8.23], [7.381, 4.256, 9.192], [1.16, 8.42, 3.109], [1.87, 1.079, 6.437], [6.839, 9.163, 7.034], [8.079, 7.027, 6.056], [8.173, 1.273, 0.404], [10.03, 4.77, 9.325], [1.942, 1.232, 1.602], [10.022, 3.834, 1.204], [3.151, 4.734, 4.73], [6.668, 3.154, 5.427], [4.414, 8.011, 8.139], [5.868, 5.488, 4.591], [4.563, 5.82, 2.469], [3.434, 3.533, 1.727], [7.353, 1.375, 3.207], [2.93, 7.281, 10.14], [8.563, 8.861, 1.338], [0.514, 10.29, 4.664], [2.922, 0.399, 3.709], [8.554, 9.359, 4.95]], "Ti": [[9.014, 5.678, 5.0], [8.746, 8.657, 6.972], [8.695, 3.373, 10.333], [4.908, 4.063, 5.495], [6.437, 8.584, 9.035]]}}, "run_times": ["melt and quench on the learned potential PET-MAD-S 1.6 (with VASP's single points, to correct its pressure), 6 runs (98 to 103 atoms): 5,721 to 6,463 s each on 4 vCPUs (AMD EPYC).", "r²SCAN+rVV10 relaxation in VASP, 6 runs (98 to 103 atoms): 237 to 446 s each on 16 vCPUs (AMD EPYC, Intel Xeon).", "r²SCAN response to a field in VASP, 4 runs (100 to 103 atoms): 736 to 1,555 s each on 16 vCPUs (AMD EPYC).", "r²SCAN+rVV10 force constants in VASP, 4 runs (100 to 103 atoms): 688 to 989 s each on 16 vCPUs (AMD EPYC, Intel Xeon).", "r²SCAN+rVV10 elastic constants in VASP, 6 runs (98 to 103 atoms): 635 to 1,391 s each on 16 vCPUs (AMD EPYC, Intel Xeon).", "HSE06 levels in VASP, 4 runs (100 to 103 atoms): 96 to 158 s each on 16 vCPUs (AMD EPYC, Intel Xeon).", "r²SCAN optical spectrum in VASP, 4 runs (100 to 103 atoms): 288 to 811 s each on 16 vCPUs (AMD EPYC, Intel Xeon)."]}